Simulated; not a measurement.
{"formula": "La3RhPd", "space_group": "P2_1/c", "property": "electric field gradients and quadrupole couplings", "method": {"name": "r²SCAN", "program": "our DFT code", "known_error": "In our tests on 74 crystals, 83 quadrupole couplings of various elements lay typically 10% from the measured ones, and within 25% four times in five, though small ones can be far off."}, "notes": ["The gradients are for atoms at rest. Vzz is the tensor's principal value of largest size. A coupling is the size of eQVzz/h, for the isotope's tabulated quadrupole moment Q (Stone, IAEA, INDC(NDS)-0833, 2021). A site's number counts its element's sites in the structure's order.", "The gradient at Pd is what is left of large parts that cancel. In our repeats of gradients over 0.3 × 10²¹ V/m² that passed our other checks, our DFT code's and VASP's sizes differed by over a quarter at 3 of 36 sites of Pd and 12 of 55 of Pt."], "caution": "Some of these results are doubtful; see the notes after them.", "values": {"sites": {"La1": {"Vzz_1e21_V_per_m2": 5.95, "asymmetry": 0.47, "Vzz_axis": "at 20° to its shortest bond (to Rh)", "isotope": "139La", "quadrupole_coupling_size_MHz": 29.7, "highest_NQR_line_MHz": 6.21}, "La2": {"Vzz_1e21_V_per_m2": -2.44, "asymmetry": 0.56, "Vzz_axis": "at 66° to its shortest bond (to Rh)", "isotope": "139La", "quadrupole_coupling_size_MHz": 12.1, "highest_NQR_line_MHz": 2.51}, "La3": {"Vzz_1e21_V_per_m2": -7.65, "asymmetry": 0.41, "Vzz_axis": "at 90° to its shortest bond (to Pd)", "isotope": "139La", "quadrupole_coupling_size_MHz": 38.1, "highest_NQR_line_MHz": 8.02}, "Rh": {"Vzz_1e21_V_per_m2": -7.03, "asymmetry": 0.74}, "Pd": {"Vzz_1e21_V_per_m2": 7.99, "asymmetry": 0.92, "isotope": "105Pd", "quadrupole_coupling_size_MHz": 128, "highest_NQR_line_MHz": 34.2}}}, "structure": {"cell": {"a": 9.008, "b": 7.694, "c": 8.524, "beta": 105.3}, "sites": [["La", "4e", 0.0699, 0.0028, 0.2242], ["La", "4e", 0.3084, 0.1514, 0.6189], ["La", "4e", 0.3562, 0.6902, 0.5111], ["Rh", "4e", 0.403, 0.0353, 0.3127], ["Pd", "4e", 0.0491, 0.6852, 0.0206]], "relaxed_in": "r²SCAN", "starting_structure": "a calculated one from the Alexandria database"}, "ground_state": {"method": "r²SCAN", "program": "our DFT code", "energy_above_hull_meV_per_atom": 28, "magnetic_order": "none"}, "notes_on_the_results": {"notes": ["At Rh and Pd, a coarser mesh of k-points may change the gradient by up to a quarter, or by 0.04 × 10²¹ V/m² where it is small.", "Where the asymmetry is near 1, Vzz's sign and axis say little."]}, "run_times": {"this_property": ["Our DFT code, r²SCAN single point with electric field gradients, 2 runs (20 atoms): 59 s (336 k-points) and 59 s (168 k-points) on 16 vCPUs (Intel Xeon)."]}}